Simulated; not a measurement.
{"formula": "C2H4Ba2F2O6S2", "space_group": "P2_1/c", "property": "spin–orbit splittings at the band edges", "method": {"name": "r²SCAN with spin–orbit coupling", "program": "dft", "known_error": "In our tests on 11 semiconductors with no atom heavier than tellurium, r²SCAN's split-off energies were typically 5% under the measured ones (in Carrier and Wei, arXiv:cond-mat/0403409), while its gaps are usually too narrow, and its spin splittings have had only one test against measurement (Sakano et al., arXiv:1205.3005)."}, "notes": ["The bands, and so the gap, were made self-consistent with spin–orbit coupling, with no atom moved.", "The crystal has an inversion, which with time reversal keeps every level twofold, so no band's spins are split.", "Coordinates of k are in the reciprocal axes of the conventional cell.", "The remaining notes are on the crystal's structure and ground state.", "The gap in r²SCAN+rVV10 is typically 20 to 30% too narrow, by our tests."], "values": {"r²SCAN_gap_without_the_coupling_eV": 6.7, "r²SCAN_gap_with_the_coupling_eV": 6.7, "valence_top_at": "near k = (0.08, 0.42, 0)", "conduction_bottom_at": "Γ", "valence_spin_splitting_meV": 0, "valence_spin_splitting_coefficient_α_eV_Å": 0, "conduction_spin_splitting_meV": 0, "conduction_spin_splitting_coefficient_α_eV_Å": 0}, "structure": {"cell": {"a": 10.692, "b": 6.62, "c": 6.8, "beta": 106.33}, "sites": [["Ba", "4e", 0.1156, 0.0289, 0.2841], ["H", "4e", 0.4334, 0.5462, 0.6692], ["H", "4e", 0.4404, 0.196, 0.0586], ["C", "4e", 0.441, 0.0337, 0.0326], ["O", "4e", 0.1853, 0.0408, 0.9124], ["O", "4e", 0.2987, 0.7414, 0.3039], ["O", "4e", 0.2991, 0.0958, 0.6576], ["S", "4e", 0.2956, 0.524, 0.3375], ["F", "4e", 0.0176, 0.7264, 0.0052]], "relaxed_in": "r²SCAN+rVV10", "starting_structure": "a measured one from the Crystallography Open Database"}, "ground_state": {"method": "r²SCAN+rVV10", "program": "dft", "energy_above_hull_meV_per_atom": 105, "magnetic_order": "none"}, "notes_on_the_results": {"notes": ["Without the coupling, neither edge is a threefold level that lies clear of the other bands, so no split-off energy is given."]}, "run_times": {"this_property": ["r²SCAN single point (36 atoms, 24 k-points): 18 s on 4 vCPUs (AMD EPYC).", "r²SCAN single point (36 atoms, 90 k-points): 16 s on 16 vCPUs (AMD EPYC).", "r²SCAN single point with band energies, 2 runs (36 atoms, 24 k-points): 10 s (bands at 21 k-points) and 20 s (bands at 74 k-points) on 16 vCPUs (AMD EPYC).", "r²SCAN+SOC single point with band energies (36 atoms, 24 k-points, with a search for the band edges over many further k-points): 40 s on 16 vCPUs (AMD EPYC).", "Together these used 24 vCPU-minutes."]}}